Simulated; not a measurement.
{"formula": "BaTiOF4", "space_group": "Pbcm", "property": "lattice thermal conductivity", "of": {"temperature_K": 300}, "method": {"name": "the phonons' Boltzmann equation with three-phonon, four-phonon and isotope scattering, and wave-like tunnelling between branches, on forces from r²SCAN", "program": "The DFT code, phono3py 4.13 and FourPhonon 1.3, with our own scripts for the force constants", "known_error": "In our test of r²SCAN near 300 K on 7 crystals with such strongly damped phonons, it was typically a factor of 1.4 from the measured value, and mostly too low."}, "notes": ["The conductivity is a mean over directions, for the perfect lattice as it is at 0 K, whether or not that survives to this temperature.", "The force constants were fitted to the forces in 50 randomly displaced supercells, with Born charges found by perturbation theory with r²SCAN.", "The strongest bonds set the cubic forces' share, which says little of a loosely held atom.", "The carriers' medians are weighted by the heat that each mode carries, and that of the free path needn't be the product of the other two. These medians follow whichever modes still carry the heat, so more scattering can raise them.", "The carriers' speed along a direction is only its part that way, and the figures that name no direction are of the mean.", "Branches are counted from the lowest at each wavevector.", "The phonons' mesh has 189 wavevectors, and a listed mode's share of the heat is that of all its equivalent wavevectors together. The modes nearest Γ also stand for the longer waves that the mesh misses, so their shares, and those of the lowest frequencies, depend on the mesh.", "Tunnelling between branches is in the conductivity, and is left out of the shares of the heat and of the medians.", "The grains' walls are taken to scatter every phonon. The values by axis within one grain have the bulk crystal's tunnelling.", "An element's sites are numbered in the order in which the structure lists them.", "Wavevectors q are in the reciprocal axes of the conventional cell.", "The remaining notes are on the crystal's structure and ground state.", "In a wide-gap oxide of Ti, V, Nb, Ta, Mo or W, the gap in r²SCAN is typically 0 to 15% below the measured edge of absorption, by our tests."], "caution": "Some of these results are doubtful; see the notes after them.", "values": {"conductivity_W_per_m_K": 1.7, "conductivity_by_axis_W_per_m_K": {"a": 0.98, "b": 1.7, "c": 2.6}, "isotopically_pure_conductivity_W_per_m_K": 1.8, "conductivity_in_100_nm_grains_W_per_m_K": 1.6, "conductivity_by_axis_within_one_100_nm_grain_W_per_m_K": {"a": 0.84, "b": 1.4, "c": 2.4}, "frequency_below_which_heat_is_carried_in_100_nm_grains_cm-1": {"50%": 66, "90%": 586}, "percent_of_heat_by_the_lowest_three_branches_in_100_nm_grains": 36, "lattice_thermal_diffusivity_mm2_per_s": 0.71, "isochoric_heat_capacity_MJ_per_m3_K": 2.46, "heat_carriers": {"median_free_path_nm": 4.2, "median_speed_km_per_s": 2.3, "median_lifetime_ps": 2.2, "percent_of_heat_capacity_that_carries_half_the_heat": 1.9}, "heat_carriers_along_the_best_direction": {"median_speed_km_per_s": 1.9, "median_lifetime_ps": 1.0, "percent_of_heat_capacity_that_carries_half_the_heat": 2.4}, "heat_carriers_along_the_worst_direction": {"median_speed_km_per_s": 1.4, "median_lifetime_ps": 4.8, "percent_of_heat_capacity_that_carries_half_the_heat": 0.33}, "frequency_below_which_heat_is_carried_cm-1": {"50%": 57, "90%": 584}, "percent_of_heat_by_frequency_cm-1": {"0 to 100": 65, "100 to 200": 11, "200 to 300": 5, "300 to 400": 3, "400 to 500": 3, "500 to 600": 4, "600 to 700": 4, "over 700": 4}, "percent_of_heat_by_branch": {"1": 15, "2": 17, "3": 9, "4": 4, "5": 12, "6": 1, "7 to 84": 42}, "modes_that_carry_the_most_heat": [{"branch": 5, "at": "q = (0, 1/3, 0)", "equivalent_wavevectors": 2, "frequency_cm-1": 44, "speed_km_per_s": 5.0, "lifetime_ps": 7.7, "percent_of_heat": 3.2}, {"branch": 5, "at": "q = (1/9, 1/3, 0)", "equivalent_wavevectors": 4, "frequency_cm-1": 50, "speed_km_per_s": 4.3, "lifetime_ps": 6.3, "percent_of_heat": 3.1}, {"branch": 2, "at": "q = (0, 1/3, 0)", "equivalent_wavevectors": 2, "frequency_cm-1": 22, "speed_km_per_s": 2.6, "lifetime_ps": 28, "percent_of_heat": 3.1}, {"branch": 3, "at": "q = (1/9, 0, 0)", "equivalent_wavevectors": 2, "frequency_cm-1": 26, "speed_km_per_s": 3.5, "lifetime_ps": 19, "percent_of_heat": 3.1}, {"branch": 2, "at": "q = (0, 0, 1/7)", "equivalent_wavevectors": 2, "frequency_cm-1": 23, "speed_km_per_s": 2.6, "lifetime_ps": 26, "percent_of_heat": 3.0}, {"branch": 5, "at": "q = (0, 1/3, 1/7)", "equivalent_wavevectors": 4, "frequency_cm-1": 58, "speed_km_per_s": 4.1, "lifetime_ps": 4.9, "percent_of_heat": 2.3}, {"branch": 1, "at": "q = (0, 1/3, 0)", "equivalent_wavevectors": 2, "frequency_cm-1": 19, "speed_km_per_s": 2.3, "lifetime_ps": 22, "percent_of_heat": 2.0}, {"branch": 5, "at": "q = (1/9, 1/3, 1/7)", "equivalent_wavevectors": 8, "frequency_cm-1": 61, "speed_km_per_s": 3.3, "lifetime_ps": 3.6, "percent_of_heat": 1.9}], "heat_capacity_weighted_anharmonic_linewidth_percent_of_frequency": 4.6, "cubic_forces_at_classical_thermal_displacements_percent_of_harmonic": 18, "four_phonon_percent_of_heat_carrying_phonons_scattering": 13, "tunnelling_percent_of_conductivity": 23}, "structure": {"cell": {"a": 5.152, "b": 13.741, "c": 5.532}, "sites": [["Ba", "4d", 0.2415, 0.0932, 0.25], ["Ti", "4d", 0.186, 0.8232, 0.25], ["O", "4c", 0.9533, 0.25, 0], ["F", "4d", 0.1023, 0.4134, 0.25], ["F", "4d", 0.4905, 0.2647, 0.25], ["F", "8e", 0.3188, 0.5816, 0.5126]], "relaxed_in": "r²SCAN", "starting_structure": "a measured one from the Crystallography Open Database"}, "ground_state": {"method": "r²SCAN", "program": "dft", "energy_above_hull_meV_per_atom": 0, "magnetic_order": "none"}, "notes_on_the_results": {"notes": ["The conductivity would be 12% higher without four-phonon scattering, and unchanged in the relaxation-time approximation.", "Our own correction for the longest sound waves, which phono3py's mesh samples poorly, gives 11% of the conductivity.", "Tunnelling isn't calculated again for the mean values without four-phonon scattering, with one isotope of each element and in grains, but is held at 0.41 W/(m K).", "By the fitted force constants, the lowest optical mode at Γ is 45 cm⁻¹, moving the atoms mostly along a, with 50% of its kinetic energy on Ba, 25% on F and 19% on Ti; and the lowest mode of the waves that double the cell, at q = (0, 1/2, 0), is 29 cm⁻¹, moving the atoms mostly along a, with 51% of its kinetic energy on Ba, 26% on F (12% on F3) and 17% on Ti. Under 40 cm⁻¹ the fit can be off by tens of cm⁻¹, and can hide a weak instability.", "At 300 K its phonons are strongly damped. Heat then also shifts their frequencies, which is left out, and can change the value by a third or more.", "A separate calculation of its harmonic spectrum, by frozen waves, found no imaginary mode at its own wavevectors."]}, "run_times": {"this_property": ["Drawing of randomly displaced supercells: 2 s on 4 vCPUs (AMD EPYC).", "r²SCAN single point, 48 runs: from 8 s (140 atoms, 1 k-point) to 69 s (140 atoms, 2×2×2 k-mesh) on 16 vCPUs (AMD EPYC), summing to 14 min.", "r²SCAN single point, 6 runs (84 atoms, 2 k-points): 23 to 25 s each on 4 vCPUs (AMD EPYC), summing to 2.4 min.", "r²SCAN DFPT permittivity and Born charges with their ground state (28 atoms, 24 k-points, further k-points of its own for the field's response): 29 s on 16 vCPUs (AMD EPYC).", "phono3py and FourPhonon, phonon Boltzmann transport with three-phonon scattering and randomly sampled four-phonon processes, after a fit of force constants to given forces (28 atoms, 189 three-phonon q-points): 7.2 min on 16 vCPUs (AMD EPYC).", "Together these used 6.0 vCPU-hours."]}}